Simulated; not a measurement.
{"formula": "Eu2ZnCoO2S2", "space_group": "P3m1", "property": "magnetic ordering temperature, exchange couplings and magnons", "method": {"name": "r²SCAN+U (U = 5.4 eV on Eu) linear response, with a classical Monte Carlo", "program": "The DFT code and UppASD 6.0.2", "known_error": "For each of ten metals of 3d elements in our tests, it gave too high an ordering temperature, by a factor of up to two, and for SrFeO₃ by four."}, "notes": ["These values belong to the calculated collinear order, which may well not be the real one, and another order would have others.", "In our tests on weakly coupled magnets, this response put near neighbours' couplings up to 4 meV too far in favour of the calculated order, which can be more than europium's whole coupling in a salt.", "The spins are turned slightly, with all the electrons free to relax, and the energy is mapped on E = −Σ J e·e over pairs of unit vectors, so a positive J favours parallel spins.", "The response is on a k-mesh of 225 points, with 92 empty bands and a smearing of 0.05 eV.", "The Curie–Weiss temperature is much rougher than an ordering temperature, and can have the wrong sign where couplings compete.", "A coupling's neighbours are the number of such pairs that an atom of its first site has, on average.", "An element's sites are numbered as they come in the structure.", "The remaining notes are on the crystal's structure and ground state.", "r²SCAN can make the volume of a compound of divalent Eu 5% too small.", "r²SCAN can give a metal moments that are too large, or that the real one lacks, and can choose the wrong order.", "r²SCAN puts the magnetic metals Cr, Fe and Co too low in energy beside many of their compounds, so this crystal's energy above the hull may be too high."], "caution": "Some of these results are doubtful; see the notes after them.", "values": {"curie_temperature_K": 127, "mean_field_temperature_K": 249, "curie_weiss_temperature_K": -106, "model_keeps_the_order": true, "magnon_bandwidth_meV": 53, "spin_wave_stiffness_meV_Å2": 31, "exchange_stiffness_pJ_per_m": 0.96, "mean_spins_with_what_they_induce_μB": {"Eu1": 6.88, "Eu2": 6.9, "Co": 2.8}, "chief_couplings": [{"pair": "Eu1–Co", "distance_Å": 3.32, "neighbours": 3, "spins": "opposed", "J_meV": -17.7}, {"pair": "Eu2–Co", "distance_Å": 3.51, "neighbours": 3, "spins": "opposed", "J_meV": -9.8}, {"pair": "Eu2–Co", "distance_Å": 5.21, "neighbours": 3, "spins": "opposed", "J_meV": -2.0}, {"pair": "Eu1–Eu1", "distance_Å": 3.86, "neighbours": 6, "spins": "parallel", "J_meV": 1.3}, {"pair": "Eu2–Eu2", "distance_Å": 3.86, "neighbours": 6, "spins": "parallel", "J_meV": 1.0}, {"pair": "Co–Co", "distance_Å": 3.86, "neighbours": 6, "spins": "parallel", "J_meV": -1.8}, {"pair": "Eu1–Eu2", "distance_Å": 6.27, "neighbours": 3, "spins": "parallel", "J_meV": 0.08}]}, "structure": {"cell": {"a": 3.856, "c": 11.041}, "sites": [["Eu", "1a", 0, 0, 0], ["Eu", "1b", "1/3", "2/3", 0.4689], ["Zn", "1c", "2/3", "1/3", 0.7186], ["Co", "1c", "2/3", "1/3", 0.2233], ["O", "1c", "2/3", "1/3", 0.0509], ["O", "1c", "2/3", "1/3", 0.5467], ["S", "1a", 0, 0, 0.2879], ["S", "1b", "1/3", "2/3", 0.796]], "relaxed_in": "r²SCAN", "starting_structure": "a calculated one from the Open Quantum Materials Database"}, "ground_state": {"method": "r²SCAN", "program": "dft", "energy_above_hull_meV_per_atom": 16, "magnetic_order": "ferrimagnetic", "kind_of_order_is_decided_in_this_method": false}, "notes_on_the_results": {"notes": ["In this calculation it is an insulator, with a gap of 0.59 eV. That is judged on a k-mesh, between whose points so narrow a gap may close. The moments on O1 (0.22 μB) and S1 (0.15 μB) count as induced, and not as spins.", "All of one atom's couplings add up to: Eu1 +64.0, Eu2 +42.6, Co +78.5 meV. In such a sum each counts as positive where it favours this order. The model fades them out between 7 and 14 Å, and each sum is of the faded ones, though the chief couplings are given whole. In the model, parallel spins lie 60 meV per spin above this order, with the structure held.", "In the model this order is stable against every small turn, so no spiral, canting or other order lies lower.", "In one direction its order has next to no stiffness, since its layers or chains are hardly coupled or since couplings cancel, and a lone layer or chain of such spins never quite orders. So the Monte Carlo's figure is only an estimate: the temperature at which the order spreads across the finite sample that was simulated, or across one of its layers. Whether and where the real crystal orders would depend on its anisotropy and on quantum fluctuations, which are left out. In a ferrimagnet the Curie–Weiss temperature describes only the susceptibility far above the transition, and says little about the transition itself.", "The magnons are from linear spin-wave theory without anisotropy. Their stiffness is the geometric mean of three principal values that run from 11 to 52 meV Å².", "The remaining notes are on the crystal's structure and ground state.", "The magnetic order is undecided, since the lowest states are too close to rank with confidence.", "r²SCAN puts europium's filled 4f states too high, which often closes a gap, and then makes its magnetic order unreliable. In that functional the crystal's electrons nearly fill whole bands, so the real one may well be a semiconductor."]}, "run_times": {"this_property": ["r²SCAN+U single point (8 atoms, 144 k-points, spin-polarised, light settings): 46 s on 4 vCPUs (Intel Xeon).", "r²SCAN+U single point with exchange couplings (8 atoms, 225 k-points, spin-polarised): 3.6 min on 16 vCPUs (Intel Xeon).", "UppASD, classical Heisenberg Monte Carlo temperature scan with the model's ground state and spin waves (3 spins and 381 couplings per cell, supercells of some thousands of spins): 27 s on 16 vCPUs (AMD EPYC).", "Together these used 68 vCPU-minutes."]}}